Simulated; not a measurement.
{"formula": "Rb2SiBr6", "space_group": "Fm-3m", "property": "band gap", "method": {"name": "HSE06, without phonons or spin–orbit coupling, but for the values that name the coupling", "program": "dft", "known_error": "In our tests on 150 semiconductors to which it gave 1 to 4 eV, HSE06 missed the measured gap by 0.3 eV on average, and was up to about 1 eV too narrow in ionic ones."}, "notes": ["In our tests on 16 gaps under 4 eV, HSE06 with the coupling was 0.2 eV narrower than measured on average, and it can be 1 eV narrower in an ionic crystal."], "structure": {"cell": {"a": 10.298}, "sites": [["Rb", "8c", 0.25, 0.25, 0.25], ["Si", "4a", 0, 0, 0], ["Br", "24e", 0.2344, 0, 0]], "relaxed_in": "r²SCAN+rVV10", "starting_structure": "a calculated one from the Alexandria database"}, "values": {"band_gap_eV": 2.51, "gap_type": "direct", "valence_top_at": "Γ", "conduction_bottom_at": "Γ", "least_direct_gap_eV": 2.51, "band_gap_with_spin_orbit_eV": 2.42}, "ground_state": {"method": "r²SCAN+rVV10", "program": "dft", "energy_above_hull_meV_per_atom": 26, "band_gap_eV": 1.81, "magnetic_order": "none"}, "notes_on_the_results": {"notes": ["The gap with spin–orbit coupling is HSE06's, less the 0.09 eV that the coupling takes from the gap in r²SCAN on this structure."]}, "run_times": {"this_property": ["HSE06 single point (9 atoms, 4×4×4 k-mesh): 14 s on 16 vCPUs (Intel Xeon).", "r²SCAN single point, 2 runs (9 atoms): 5 s (4×4×4 k-mesh) and 9 s (5×5×5 k-mesh) on 4 vCPUs (Intel Xeon).", "r²SCAN single point with band energies, 2 runs (9 atoms, 4×4×4 k-mesh): 5 s (bands at 2 k-points) and 10 s (bands at 20 k-points) on 4 vCPUs (Intel Xeon).", "r²SCAN+SOC single point with band energies (9 atoms, 4×4×4 k-mesh, with a search for the band edges over many further k-points): 9 s on 16 vCPUs (Intel Xeon).", "Together these used 8.1 vCPU-minutes.", "Of these, the runs added for a study of the band edges with spin–orbit coupling (methods run: r²SCAN, r²SCAN+SOC) used 4.3 vCPU-minutes.", "A calculation may also rest on runs that weren't added for it."]}}